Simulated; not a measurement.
{"formula": "Y2Pt6Al", "space_group": "C2/m", "property": "surface energy and work function", "of": {"face": "(1 0 0)", "termination": "Y, with 2 Pt at 0.11 Å beneath it as cut"}, "method": {"name": "r²SCAN on a slab", "program": "dft", "known_error": "In our r²SCAN tests, work functions were 0.2 eV too low on average and up to 0.7 (37 faces of 16 crystals), and five elements' mean surface energies within 21% of measurement; compounds' are untested."}, "notes": ["The surface stress is rough: in our test on one face of a metal, it went from 0.8 to 1.9 N/m with the mesh and the thickness.", "The cut breaks 17.2 Pt–Pt (2.72 to 2.85 Å), 17.2 Y–Pt (2.96 to 3.12 Å), 5.7 Y–Al (3.30 Å) and 5.7 Y–Y (3.61 Å) bonds per nm², for the two new faces together.", "The slab is bare and stoichiometric. A learned potential (PET-OMat) chose its cut and starting positions, from which r²SCAN relaxed it. A reconstruction may have been missed, and no other thickness was tried.", "The values leave out spin–orbit coupling."], "structure": {"cell": {"a": 9.598, "b": 5.577, "c": 6.238, "beta": 104.15}, "sites": [["Y", "4i", 0.3546, 0, 0.1374], ["Pt", "4i", 0.12, 0, 0.6924], ["Pt", "8j", 0.1337, 0.2574, 0.3079], ["Al", "2a", 0, 0, 0]], "relaxed_in": "r²SCAN", "starting_structure": "a calculated one from the Alexandria database", "slab": {"atoms": 27, "thickness_A": 14.0, "surface_cell": {"a": 5.58, "b": 6.24, "gamma": 90.0}}}, "values": {"surface_energy_J_per_m2": 1.67, "work_function_eV": 3.99, "tensile_surface_stress_averaged_over_directions_N_per_m": 1.7, "outer_atoms_move_out_from_slab_middle_A": {"Y": -0.05}}, "ground_state": {"method": "r²SCAN", "program": "dft", "energy_above_hull_meV_per_atom": 0, "magnetic_order": "none"}, "run_times": {"this_property": ["The learned potential PET-OMat, first guess at the structure, which DFT may not use (9 atoms): 12 s on 4 vCPUs (AMD EPYC).", "The learned potential PET-OMat, screening and relaxations of candidate slabs, 3 runs (at most 112 atoms): from 33 s (1 face) to 2.2 min (14 faces) on 16 vCPUs, summing to 3.4 min.", "r²SCAN relaxation in a fixed cell, 3 runs (27 atoms, cell with vacuum): from 31 s (42 k-points, 4 steps) to 62 s (42 k-points, 5 steps) on 16 vCPUs (Intel Xeon), summing to 2.3 min.", "r²SCAN single point, 6 runs: from 24 s (9 atoms, 1,100 k-points) to 84 s (27 atoms, 90 k-points, cell with vacuum) on 16 vCPUs (Intel Xeon), summing to 5.8 min.", "Together these used 3.1 vCPU-hours.", "These runs were for 3 cuts of its faces together."]}}